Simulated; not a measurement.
{"formula": "YCuOSe", "space_group": "P4/nmm", "property": "phonon spectrum", "method": {"name": "harmonic phonons by finite displacements in r²SCAN", "program": "The DFT code for the forces and phonopy 4.13 for the interpolation, with our own scripts for the force constants and sums", "known_error": "In our tests of r²SCAN on insulators without moments, the highest optical frequency at Γ, without any longitudinal shift, was typically 1.3% from the measured one (91 crystals) and the entropy at 298 K 1.2% (62), with nine in ten within about 6 and 4%, but one soft polar mode was 30% too low."}, "notes": ["The force constants are from frozen waves at 10 distinct wavevectors, on a superlattice that is at least 15 Å across.", "The LO–TO splitting is from Born charges and ε∞ found by perturbation theory with r²SCAN.", "The optical frequencies at Γ are without the shift of the longitudinal modes.", "The sums over the modes are given whether or not the crystal survives to each temperature, and leave out anharmonicity and thermal expansion.", "An instability between the calculated wavevectors could be missed, as could a weak one to a uniform strain.", "The Debye temperature is that of a Debye spectrum with the same mean frequency, and can lie far from the usual one, which rests on the sound waves.", "The dispersion's lines are in the reciprocal axes of the conventional cell, and run from Γ up to the wave that doubles the primitive cell. A point with * is interpolated, which is least sure for the lowest branches, and can make a real mode imaginary. At ζ = 0 the longitudinal modes have their shift for that direction.", "The remaining notes are on the crystal's structure and ground state.", "r²SCAN puts Cu's and Ag's filled d levels too high, so such a compound's gap is typically 0.6 to 1.1 eV too narrow, and can close."], "structure": {"origin_choice": 2, "cell": {"a": 3.872, "c": 8.737}, "sites": [["Y", "2c", 0.25, 0.25, 0.3723], ["Cu", "2a", 0.75, 0.25, 0], ["O", "2b", 0.75, 0.25, 0.5], ["Se", "2c", 0.25, 0.25, 0.8185]], "relaxed_in": "r²SCAN", "starting_structure": "a calculated one from the Materials Cloud three-dimensional crystals database, as copied in the data set Massive Atomic Diversity"}, "values": {"has_imaginary_modes": false, "highest_frequency_cm-1": 600, "optical_frequencies_at_gamma_cm-1": [57, 57, 73, 73, 93, 102, 107, 107, 151, 151, 159, 161, 161, 181, 246, 357, 373, 373, 482, 529, 529], "highest_longitudinal_frequency_at_gamma_cm-1": 581, "frequencies_at_zone_boundary_cm-1": {"Z": [33, 33, 39, 39, 71, 79, 81, 81, 94, 104, 104, 153, 153, 158, 158, 178, 192, 246, 355, 374, 374, 529, 529, 581], "X": [55, 55, 66, 66, 83, 83, 117, 117, 128, 128, 136, 136, 166, 166, 181, 181, 243, 243, 386, 386, 460, 460, 525, 525], "R": [55, 55, 68, 68, 83, 83, 109, 109, 127, 127, 136, 136, 166, 166, 183, 183, 244, 244, 384, 384, 459, 459, 528, 528], "M": [59, 59, 73, 73, 79, 79, 140, 140, 159, 159, 169, 169, 172, 172, 183, 183, 262, 262, 335, 335, 349, 349, 600, 600], "A": [60, 60, 73, 73, 79, 79, 145, 145, 159, 159, 168, 168, 170, 170, 184, 184, 261, 261, 335, 335, 349, 349, 599, 599]}, "dispersion_cm-1": {"(ζ, 0, 0)": {"ζ = 0": [0, 0, 0, 57, 59, 73, 73, 93, 102, 107, 142, 151, 151, 159, 161, 161, 181, 245, 357, 373, 466, 482, 529, 529], "ζ = 1/8*": [23, 27, 49, 69, 71, 75, 75, 91, 99, 110, 147, 150, 155, 159, 162, 175, 182, 238, 357, 380, 468, 475, 524, 533], "ζ = 1/4*": [38, 50, 63, 68, 74, 85, 93, 96, 116, 117, 146, 154, 157, 160, 173, 182, 204, 230, 358, 400, 440, 494, 510, 537], "ζ = 3/8*": [47, 62, 67, 68, 78, 82, 97, 114, 126, 134, 138, 146, 162, 164, 180, 180, 231, 237, 367, 412, 428, 488, 511, 534], "ζ = 1/2": [55, 55, 66, 66, 83, 83, 117, 117, 128, 128, 136, 136, 166, 166, 181, 181, 243, 243, 386, 386, 460, 460, 525, 525]}, "(ζ, ζ, 0)": {"ζ = 0": [0, 0, 0, 57, 59, 73, 73, 93, 102, 107, 142, 151, 151, 159, 161, 161, 181, 245, 357, 373, 466, 482, 529, 529], "ζ = 1/8*": [33, 42, 54, 69, 70, 78, 81, 94, 96, 124, 152, 154, 155, 162, 171, 176, 182, 235, 356, 368, 457, 496, 509, 545], "ζ = 1/4": [58, 63, 69, 71, 75, 81, 94, 102, 135, 145, 157, 161, 163, 171, 180, 182, 215, 240, 348, 361, 414, 452, 549, 570], "ζ = 3/8*": [60, 61, 73, 76, 76, 79, 121, 129, 155, 163, 164, 168, 169, 170, 181, 184, 249, 255, 340, 352, 369, 376, 587, 592], "ζ = 1/2": [59, 59, 73, 73, 79, 79, 140, 140, 159, 159, 169, 169, 172, 172, 183, 183, 262, 262, 335, 335, 349, 349, 600, 600]}, "(0, 0, ζ)": {"ζ = 0": [0, 0, 0, 57, 57, 73, 73, 93, 107, 107, 107, 151, 151, 161, 161, 181, 190, 245, 357, 373, 373, 529, 529, 581], "ζ = 1/8*": [9, 9, 21, 55, 55, 74, 74, 93, 105, 107, 107, 151, 151, 161, 161, 181, 190, 246, 356, 373, 373, 529, 529, 581], "ζ = 1/4*": [18, 18, 41, 51, 51, 77, 77, 94, 98, 106, 106, 152, 152, 160, 160, 180, 191, 246, 356, 373, 373, 529, 529, 581], "ζ = 3/8*": [27, 27, 45, 45, 58, 80, 80, 89, 94, 105, 105, 153, 153, 159, 159, 179, 191, 246, 356, 374, 374, 529, 529, 581], "ζ = 1/2": [33, 33, 39, 39, 71, 79, 81, 81, 94, 104, 104, 153, 153, 158, 158, 178, 192, 246, 355, 374, 374, 529, 529, 581]}}, "density_of_states": {"bin_width_cm-1": 40, "percent_of_modes": [1, 21, 11, 16, 18, 4, 4, 0, 4, 6, 3, 2, 3, 4, 3]}, "mean_frequency_cm-1": 210, "mean_frequency_by_element_cm-1": {"Y": 175, "Cu": 91, "O": 434, "Se": 140}, "debye_temperature_of_the_mean_frequency_K": 403, "widest_gap_cm-1": 73, "branch_groups": [{"branches": 18, "range_cm-1": [0, 262], "kinetic_energy_percent": {"Cu": 33, "Se": 33, "Y": 32}}, {"branches": 6, "range_cm-1": [335, 600], "kinetic_energy_percent": {"O": 95}}], "zero_point_energy_meV_per_atom": 39.1, "vibrational_free_energy_meV_per_atom": {"50 K": 38, "100 K": 34, "200 K": 15, "298 K": -14, "600 K": -143, "1000 K": -373}, "vibrational_entropy_J_per_K_mol_atoms": {"50 K": 4.2, "100 K": 11.9, "200 K": 23.9, "298 K": 32.4, "600 K": 48.8, "1000 K": 61.2}, "isochoric_heat_capacity_J_per_K_mol_atoms": {"50 K": 7.7, "100 K": 14.4, "200 K": 20.0, "298 K": 22.3, "600 K": 24.2, "1000 K": 24.7}, "isochoric_specific_heat_at_298_K_J_per_g_K": 0.36, "mean_on_site_force_constant_N_per_m": {"Y": 196, "Cu": 37, "O": 189, "Se": 102}, "rms_displacement_along_one_axis_at_298_K_Å": {"Y": 0.076, "Cu": 0.144, "O": 0.08, "Se": 0.097}, "rms_displacement_along_one_axis_at_0_K_Å": {"Y": 0.037, "Cu": 0.058, "O": 0.053, "Se": 0.043}, "rms_displacement_by_axis_at_298_K_Å": {"Y": {"c": 0.084, "perpendicular to c": 0.072}, "Cu": {"c": 0.143, "perpendicular to c": 0.145}, "O": {"c": 0.094, "perpendicular to c": 0.072}, "Se": {"c": 0.092, "perpendicular to c": 0.099}}}, "ground_state": {"method": "r²SCAN", "program": "dft", "energy_above_hull_meV_per_atom": 13, "magnetic_order": "none"}, "notes_on_the_results": {"notes": ["The zone's boundary is listed only where a wave doubles the cell. The softest mode there has 67% of its kinetic energy on Y, 14% on Se and 11% on O, and moves the atoms mostly perpendicular to c."]}, "run_times": {"this_property": ["r²SCAN single point, 9 runs (8 atoms, 256 k-points): 12 to 36 s each on 4 vCPUs (AMD EPYC), summing to 4.6 min.", "r²SCAN single point, 37 runs: from 19 s (16 atoms, 128 k-points) to 71 s (32 atoms, 64 k-points) on 16 vCPUs (AMD EPYC), summing to 26 min.", "r²SCAN DFPT permittivity and Born charges with their ground state (8 atoms, 100 k-points, further k-points of its own for the field's response): 45 s on 4 vCPUs (AMD EPYC).", "phonopy, phonon spectrum and thermal properties from given force constants (8 atoms): 2 s on 4 vCPUs (AMD EPYC).", "phonopy, phonon density of states from given force constants (8 atoms): 2 s on 4 vCPUs (AMD EPYC).", "phonopy, phonon dispersion from given force constants (8 atoms): 1 s on 4 vCPUs (AMD EPYC).", "Together these used 7.2 vCPU-hours."]}}